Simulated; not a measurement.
{"material": "amorphous Fe₅₅B₃₂W₁₃", "nominal_atomic_percent": {"B": 32.0, "Fe": 55.0, "W": 13.0}, "how_its_cells_were_made": "The learned potential PET-OMat-S 1.0 cooled 4 melts of about 100 atoms (starting temperature 3400 to 3700 K) at 92 to 100 K/ps, with its pressure corrected to DFT's, to 45% of their starting temperature, and then to 300 K in a few ps. VASP, in r²SCAN at one k-point, with collinear spin from a ferromagnetic start, then relaxed each glass's atoms and volume at 0 K. So fast a quench leaves more disorder than a real glass has, and the composition may really crystallise or unmix.", "cell": "Number 1 of 3. One cell's values scatter about the glass's.", "atoms_in_the_cell": {"B": 32, "Fe": 55, "W": 13}, "structure": {"method": "A learned potential's quench, relaxed in r²SCAN by VASP.", "cubic_cell_side_angstrom": 10.088, "positions_angstrom": {"B": [[2.94, 6.54, 7.29], [1.48, 1.32, 9.29], [5.05, 4.13, 7.69], [3.69, 2.52, 6.18], [9.08, 8.09, 3.99], [7.05, 2.53, 5.61], [4.88, 8.19, 4.26], [5.88, 9.63, 7.97], [7.86, 1.79, 3.04], [9.47, 3.33, 1.0], [4.33, 6.67, 9.32], [0.69, 4.19, 4.66], [9.52, 5.13, 1.45], [2.37, 2.8, 9.6], [8.95, 9.45, 6.86], [5.88, 9.64, 4.13], [2.95, 9.8, 7.2], [8.69, 1.17, 4.51], [5.25, 9.58, 1.08], [1.48, 0.01, 3.86], [7.65, 6.16, 6.45], [1.59, 5.32, 3.61], [3.26, 5.35, 2.95], [6.38, 4.87, 1.33], [9.38, 4.71, 8.51], [7.84, 7.69, 2.8], [4.21, 2.14, 2.58], [4.28, 0.17, 8.43], [8.34, 8.16, 9.63], [1.1, 8.14, 0.31], [7.19, 2.33, 9.11], [6.71, 2.92, 3.91]], "Fe": [[9.87, 9.71, 5.09], [1.41, 3.23, 6.67], [4.04, 8.22, 7.94], [0.96, 2.05, 0.96], [9.64, 8.0, 1.82], [5.87, 2.92, 1.0], [5.78, 8.18, 2.38], [7.97, 0.21, 8.53], [0.9, 4.41, 10.0], [9.45, 4.76, 6.29], [2.26, 6.96, 9.24], [4.55, 2.87, 9.27], [4.95, 1.61, 4.58], [7.68, 6.55, 1.02], [3.35, 7.45, 3.05], [8.83, 3.22, 4.45], [3.36, 4.69, 6.57], [7.14, 0.15, 5.86], [5.95, 0.77, 9.76], [5.31, 3.74, 5.61], [0.68, 1.9, 4.75], [7.92, 3.96, 2.4], [2.23, 9.46, 9.15], [4.68, 5.88, 4.47], [7.59, 9.36, 1.13], [7.85, 9.74, 3.45], [5.23, 4.03, 3.03], [1.74, 9.39, 1.88], [4.58, 6.0, 1.29], [9.83, 0.77, 2.62], [1.58, 5.94, 5.55], [9.8, 6.46, 9.88], [6.58, 6.01, 2.99], [2.67, 0.78, 5.47], [2.99, 1.7, 7.93], [7.18, 4.87, 4.91], [5.84, 5.16, 9.44], [6.0, 0.95, 2.45], [0.9, 5.8, 7.76], [4.85, 9.46, 6.0], [7.96, 6.35, 8.48], [3.59, 8.3, 0.69], [1.17, 8.03, 3.96], [3.23, 4.81, 8.98], [2.23, 1.56, 2.87], [9.46, 7.34, 6.02], [8.78, 1.76, 6.51], [1.58, 8.2, 6.8], [0.59, 3.71, 2.6], [7.97, 4.26, 10.05], [9.94, 8.25, 8.32], [3.81, 9.82, 3.38], [3.4, 7.64, 5.53], [8.12, 1.69, 0.92], [7.36, 8.25, 7.31]], "W": [[9.53, 2.49, 8.88], [5.45, 6.23, 7.08], [6.04, 8.03, 9.6], [1.57, 6.26, 1.61], [7.34, 3.99, 7.48], [3.57, 1.01, 0.63], [5.7, 1.79, 7.35], [3.07, 3.71, 1.42], [0.71, 0.55, 7.38], [9.95, 10.0, 0.07], [6.96, 7.67, 4.89], [9.42, 5.91, 3.61], [2.88, 3.54, 4.28]]}}, "density": {"method": "The volume that VASP's r²SCAN gave after the learned potential's quench.", "known_error": "Against 31 measured amorphous metals it was 3% high on average, and its root-mean-square error in a change was 9%.", "g_per_cm3": 9.39}}